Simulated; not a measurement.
{"formula": "Zr2Ru5GeB2", "space_group": "P4/mbm", "property": "Mössbauer parameters", "of": {"nucleus": "99Ru"}, "method": {"name": "r²SCAN", "program": "dft", "known_error": "In our tests its isomer shifts missed 11 measured ones by 0.06 mm/s on average, of a range of 1.9."}, "notes": ["The parameters are for atoms at rest. Velocities are for the γ ray of 89.4 keV. The coupling is eQVzz, for the excited level's tabulated quadrupole moment Q of +231 mb (Stone, IAEA, INDC(NDS)-0833, 2021). A site's number counts its element's sites in the structure's order.", "The isomer shift is against Ru metal, from the density at the nucleus by a straight line that is fitted to the measured shifts of 11 sites. Four of those are complex ions, which we calculated in salts of our own choice. We haven't compared this nucleus's calculated couplings with measured ones."], "values": {"sites": {"Ru1": {"isomer_shift_mm_per_s": -0.11, "quadrupole_coupling_mm_per_s": -0.5, "Vzz_1e21_V_per_m2": -6.44, "asymmetry": 0.28, "Vzz_axis": "at right angles to c"}, "Ru2": {"isomer_shift_mm_per_s": -0.32, "quadrupole_coupling_mm_per_s": 0.3, "Vzz_1e21_V_per_m2": 3.87, "asymmetry": 0.61, "Vzz_axis": "along c"}}, "mean_isomer_shift_mm_per_s": -0.28}, "structure": {"cell": {"a": 9.329, "c": 3.054}, "sites": [["Zr", "4g", 0.1752, 0.6752, 0], ["Ru", "2c", 0, 0.5, 0.5], ["Ru", "8j", 0.0696, 0.2142, 0.5], ["Ge", "2a", 0, 0, 0], ["B", "4g", 0.3765, 0.8765, 0]], "relaxed_in": "r²SCAN", "starting_structure": "a calculated one from the Alexandria database"}, "ground_state": {"method": "r²SCAN", "program": "dft", "energy_above_hull_meV_per_atom": 0, "magnetic_order": "none"}, "notes_on_the_results": {"notes": ["By Löwdin's projections, Ru1's d orbitals hold 7.27 electrons, and dxy + dx²−y² − (dxz + dyz)/2 − dz² is +0.17, with z along the axis of Vzz; Ru2's d orbitals hold 7.37 electrons, and dxy + dx²−y² − (dxz + dyz)/2 − dz² is +0.09, with z along the axis of Vzz. These counts move charge from anions to cations, so they compare only between sites with like neighbours, and to about 0.03 electron. A positive imbalance makes Vzz more positive, but uneven p orbitals, which aren't counted, often outweigh it."]}, "run_times": {"this_property": ["r²SCAN single point with electric field gradients, 2 runs (20 atoms): 9 s (324 k-points) and 34 s (700 k-points) on 16 vCPUs.", "r²SCAN single point (20 atoms, 324 k-points): 13 s on 16 vCPUs (AMD EPYC).", "Together these used 15 vCPU-minutes."]}}